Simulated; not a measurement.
{"formula": "Cu2Ti3W(PO4)6", "space_group": "P1", "property": "orbital make-up of the electronic states", "method": {"name": "r²SCAN+U (U = 1.4 eV on Ti and 3 eV on W), with Löwdin's projections of the states", "program": "our DFT code", "known_error": "In our tests on eleven compounds of Cr to Ni, VASP's U, which acts on other orbitals than our DFT code's, gave the d states 1 to 9 points more of the valence edge, in one made the lowest empty state another band's, and moved the d states' centre up by up to 0.4 eV and the anion's p down by up to 0.6 in the five where those were compared, while another choice of orbitals often changes a share by 10 to 60% of itself."}, "notes": ["Our DFT code projects the states on free atoms' orbitals, made orthogonal by Löwdin's method, and our own script averages over energy, so counts and shares are approximate.", "A shell's centre is the mean energy of the middle 80% of its filled states, over all its element's atoms, and its marks are the means around their 10% and 90% points. Its count includes its share of the bonds, so a formally empty shell has one too.", "What a shell has below the lowest energy that is counted, as in the 2s bands of N, O and F, is left out, so its count can be short.", "Energies are from the valence-band top, and states are counted down to −12 eV. A shell may have gaps between its marks, so its centre is a mean and needn't be a level. Weight in a distant band can pull a mark far out, and the centre too.", "The U lowers the filled states of the shell that it acts on and raises the empty ones, so these figures depend on its size.", "The shares of the highest filled and the lowest empty state are means over any states that are degenerate with them. Those within 0.3 eV can differ, since a flatter band nearby can outweigh that state.", "The rest of the states lies in shells that aren't named, such as most elements' outer s, or in no orbital, as between the atoms. Most metals' empty p shells aren't projected on, so their neighbours' counts and shares take in part of that weight.", "These states are calculated without spin–orbit coupling, which would split W 5d.", "The remaining notes are on the crystal's structure and ground state.", "r²SCAN binds monovalent Cu in oxides too weakly against divalent Cu and the metal, by about 0.1 eV for each Cu atom in our test against measurement. So it makes Cu₂O unstable against CuO and Cu, though the real one is stable.", "The gap in r²SCAN+U may be too narrow, but a U on Mo or W can also open a gap in a crystal that is really a metal.", "The magnetic orders were compared without spin–orbit coupling, which is strong on W, and can change which is lowest.", "r²SCAN+U can choose the wrong magnetic order, or give one to a crystal that really has none.", "With a U, an order of the d orbitals can distort a crystal far more than it really does."], "caution": "The crystal's structure or ground state is in some doubt; see the notes after the results.", "structure": {"cell": {"a": 8.637, "b": 8.64, "c": 8.705, "alpha": 60.25, "beta": 60.41, "gamma": 60.25}, "sites": [["Cu", "1a", 0, 0, 0], ["Cu", "1a", 0.267, 0.7408, 0.517], ["Ti", "1a", 0.2103, 0.4517, 0.932], ["Ti", "1a", 0.4946, 0.7382, 0.0797], ["Ti", "1a", 0.9793, 0.2539, 0.5822], ["W", "1a", 0.7028, 0.9651, 0.4257], ["P", "1a", 0.1068, 0.6304, 0.2577], ["P", "1a", 0.3111, 0.1418, 0.756], ["P", "1a", 0.3791, 0.0686, 0.256], ["P", "1a", 0.5961, 0.5649, 0.7554], ["P", "1a", 0.8114, 0.3593, 0.2534], ["P", "1a", 0.8829, 0.8548, 0.7579], ["O", "1a", 0.0519, 0.4795, 0.4442], ["O", "1a", 0.0764, 0.6928, 0.7606], ["O", "1a", 0.1255, 0.1452, 0.7609], ["O", "1a", 0.1583, 0.5766, 0.0924], ["O", "1a", 0.2124, 0.1169, 0.4248], ["O", "1a", 0.2692, 0.329, 0.7692], ["O", "1a", 0.2689, 0.6677, 0.2451], ["O", "1a", 0.3514, 0.2185, 0.0723], ["O", "1a", 0.36, 0.9733, 0.9255], ["O", "1a", 0.3961, 0.8752, 0.2671], ["O", "1a", 0.4284, 0.5379, 0.7668], ["O", "1a", 0.466, 0.1267, 0.573], ["O", "1a", 0.5545, 0.6065, 0.9266], ["O", "1a", 0.5661, 0.0463, 0.2561], ["O", "1a", 0.6257, 0.5209, 0.2441], ["O", "1a", 0.6359, 0.7305, 0.5765], ["O", "1a", 0.7249, 0.8037, 0.9377], ["O", "1a", 0.7677, 0.385, 0.7478], ["O", "1a", 0.8024, 0.1811, 0.264], ["O", "1a", 0.8449, 0.3245, 0.427], ["O", "1a", 0.853, 0.8824, 0.5859], ["O", "1a", 0.9028, 0.0299, 0.7394], ["O", "1a", 0.937, 0.8202, 0.2422], ["O", "1a", 0.9754, 0.4061, 0.0777]], "relaxed_in": "r²SCAN+U (U = 1.4 eV on Ti and 3 eV on W)", "starting_structure": "a calculated one from the Materials Project"}, "values": {"filled_shells": {"Cu 3d": {"electrons_per_atom": 9.7, "centre_eV": -0.55, "lower_mark_eV": -1.7, "upper_mark_eV": -0.1}, "Ti 3d": {"electrons_per_atom": 1.9, "centre_eV": -6.12, "lower_mark_eV": -9.3, "upper_mark_eV": -3.2}, "W 5d": {"electrons_per_atom": 3.5, "centre_eV": -4.59, "lower_mark_eV": -9.4, "upper_mark_eV": -0.5}, "P 3p": {"electrons_per_atom": 1.0, "centre_eV": -7.5, "lower_mark_eV": -8.7, "upper_mark_eV": -4.5}, "O 2p": {"electrons_per_atom": 5.0, "centre_eV": -5.26, "lower_mark_eV": -8.8, "upper_mark_eV": -2.8}}, "shares_within_0.3_eV_of_the_valence_band_top_percent": {"Cu 3d": 74, "O 2p": 11, "Ti 3d": 2, "W 5d": 1, "P 3p": 1, "the rest": 11}, "shares_within_0.3_eV_of_the_conduction_band_bottom_percent": {"Ti 3d": 81, "O 2p": 11, "P 3p": 3, "W 5d": 1, "Cu 3d": 1, "the rest": 4}, "shares_of_the_highest_filled_state_percent": {"Cu 3d": 66, "O 2p": 16, "W 5d": 7, "Ti 3d": 1, "the rest": 10}, "shares_of_the_lowest_empty_state_percent": {"Ti 3d": 80, "O 2p": 9, "P 3p": 3, "W 5d": 3, "Cu 3d": 1, "the rest": 4}, "other_spins_edge_below_the_valence_band_top_eV": 0.03, "other_spins_edge_above_the_conduction_band_bottom_eV": 0.03, "top_and_bottom_have_opposite_spins": false}, "ground_state": {"method": "r²SCAN+U", "program": "our DFT code", "energy_above_hull_meV_per_atom": 42, "magnetic_order": "ferromagnetic", "kind_of_order_is_decided_in_this_method": false}, "notes_on_the_results": {"notes": ["The remaining notes are on the crystal's structure and ground state.", "The crystal's relaxation moved far from the starting structure.", "The crystal's relaxation began in space group R3 with 36 atoms in the primitive cell, and didn't keep that symmetry.", "The magnetic order is undecided, since the lowest states are too close to rank with confidence. The spins lie 8.6 Å or more apart and hardly couple, so they would be paramagnetic at all but the lowest temperatures.", "The electrons with a U may settle in several states, and this is the lowest that a search found in this cell."]}, "run_times": {"this_property": ["Our DFT code, r²SCAN+U single point with density of states (36 atoms, 4×4×4 k-mesh, 8×8×8 k-mesh for the density of states, spin-polarised): 12 min on 16 vCPUs (AMD EPYC)."]}}